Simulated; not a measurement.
{"formula": "MgZnSe2", "space_group": "P3m1", "property": "doping limits", "method": {"name": "r²SCAN+rVV10 supercells of the charged native defects, at one k-point, corrected for their size, and set against HSE06's band edges", "program": "VASP 6.6.1, with our DFT code for the band edges and the permittivity, and pydefect 0.10.1 for the correction", "known_error": "Where two crystals' limits differed by 0.75 eV or more, the one with the lower value had reached the higher measured carrier density in 26 of 26 p-type pairs, mostly against three oxides, and 36 of 47 n-type ones, and in wide gaps the limits can be too hopeful by 0.7 eV or more."}, "notes": ["The limits are from vacancies of Mg, Zn and Se; interstitial Mg, Zn and Se; the antisites Se on Mg, Se on Zn, Mg on Se and Zn on Se. Net charges are in brackets, with any spin. With its electrons paired, each is taken at its usual charges, or, if it has none, at growing charges of both signs, up to one that is too great for it, and beyond 4 only as far as its ions' full charges lead. Unpaired electrons are tried where one of those states has a level for them. A listed state needn't be the defect's stable one anywhere in the gap, and at a high charge may include carriers that the host traps beside it. The supercell has 48 atoms, and its images lie 10.6 Å apart. There, at one mean-value k-point, away from Γ, VASP relaxed 76 defect structures with PBEsol, and then, with r²SCAN+rVV10, each defect's best at each charge that it held. A relaxation stops, often at its first step in the second functional, once it is predicted to gain under 4 meV more in the first or 8 meV in the second, and that gain is counted. One that runs out of steps may have up to 50 meV left. The size correction (after Kumagai and Oba) uses a static permittivity of 8.0 to 8.1 by axis.", "A limit is the Fermi level at which the first of these native defects costs nothing, and says nothing of whether a dopant dissolves or is shallow.", "The remaining notes are on the crystal's structure and ground state.", "The gap in r²SCAN+rVV10 is typically 20 to 30% too narrow, by our tests."], "caution": "Some of these results are doubtful; see the notes after them.", "values": {"host_band_gap_eV": 2.77, "p_type_limit_above_valence_band_eV": 0.07, "n_type_limit_below_conduction_band_eV": -0.24, "growth_for_these_limits": "the best for each doping"}, "structure": {"cell": {"a": 4.086, "c": 6.706}, "sites": [["Mg", "1a", 0, 0, 0], ["Zn", "1b", "1/3", "2/3", 0.4989], ["Se", "1a", 0, 0, 0.6157], ["Se", "1b", "1/3", "2/3", 0.1341]], "relaxed_in": "r²SCAN+rVV10", "starting_structure": "a calculated one from the Open Quantum Materials Database"}, "ground_state": {"method": "r²SCAN+rVV10", "program": "our DFT code", "energy_above_hull_meV_per_atom": 33, "magnetic_order": "none"}, "notes_on_the_results": {"notes": ["Aligned by the mean electrostatic potential, HSE06's valence-band top lies 0.33 eV below r²SCAN+rVV10's, and its conduction-band bottom 0.21 eV above r²SCAN+rVV10's, whose gap is 2.23 eV with the supercell's settings. The chemical potentials are bounded by the crystal's competing phases, calculated in our DFT code with r²SCAN+rVV10 at 0 K. Any lower form of its own formula is ignored. These energies put the crystal 33 meV per atom above its competing phases of other formulas, so it is taken as level with them, which narrows the chemical potentials' range or fixes them.", "p-type limit: 0.07 eV, counted from the valence-band top into the gap. With the Fermi level there, interstitial Mg (2+) costs nothing. The mean of this limit and that from DD-RSH-CAM's edge is too near zero to tell whether p-type doping is hindered. This is with chemical potentials, counted from the elements at 0 K, of −2.88 eV for Mg, −1.59 eV for Zn and −0.07 eV for Se, in equilibrium with solid MgSe from the Materials Project, solid ZnSe from the Materials Project and solid MgSe₂ from the Materials Project.", "In that growth, with the Fermi level at the valence-band top, the formation energies, in the order in which the donors would pin it, are −0.13 eV for interstitial Mg (2+), 0.47 eV for Se on Mg (2+), 0.49 eV for interstitial Zn (2+), 0.49 eV for the Se vacancy (2+), 0.63 eV for Se on Zn (2+), 2.83 eV for Mg on Se (4+), 3.37 eV for Zn on Se (4+), 0.92 eV for Se on Zn (+, spin 1/2), 0.98 eV for Se on Mg (+, spin 1/2), 3.34 eV for Mg on Se (3+, spin 1/2), 3.68 eV for Zn on Se (3+, spin 1/2), 2.82 eV for Zn on Se (2+), 3.75 eV for Mg on Se (2+), 2.14 eV for interstitial Zn (+, spin 1/2), 2.76 eV for interstitial Mg (+, spin 1/2) and 4.32 eV for Zn on Se (+, spin 1/2). Where a defect costs more at a greater charge, by these energies it never takes that charge with the Fermi level in the gap. Interstitial Mg (2+) has 6 Se at 2.67 to 2.90 Å and 3 Zn at 2.83 Å.", "n-type limit: −0.24 eV, counted from the conduction-band bottom into the gap, and so inside the band. Only with the Fermi level there would the Zn vacancy (2−) cost nothing. In a gap this wide, the error in that edge leaves it open whether n-type doping is hindered. This is with chemical potentials, counted from the elements at 0 K, of −1.29 eV for Mg, 0.00 eV for Zn and −1.66 eV for Se, in equilibrium with elemental Zn, solid MgSe from the Materials Project and solid ZnSe from the Materials Project.", "In that growth, with the Fermi level at the conduction-band bottom, the formation energies, in the order in which the acceptors would pin it, are 0.48 eV for the Zn vacancy (2−), 0.53 eV for the Mg vacancy (2−), 2.34 eV for the Se vacancy (2−), 3.56 eV for the Se vacancy (3−, spin 1/2), 4.94 eV for Se on Mg (4−), 4.04 eV for Zn on Se (3−, spin 1/2), 2.70 eV for interstitial Se (2−), 5.42 eV for Zn on Se (4−), 2.94 eV for Zn on Se (2−), 4.42 eV for Se on Mg (3−, spin 1/2), 6.52 eV for Mg on Se (4−), 3.39 eV for Se on Mg (2−), 5.42 eV for Mg on Se (3−, spin 1/2), 2.02 eV for the Mg vacancy (−, spin 1/2), 4.26 eV for Mg on Se (2−), 2.43 eV for the Zn vacancy (−, spin 1/2), 2.47 eV for the Se vacancy (−, spin 1/2), 2.79 eV for Zn on Se (−, spin 1/2), 3.07 eV for interstitial Se (−, spin 1/2), 4.06 eV for Mg on Se (−, spin 1/2) and 4.22 eV for Se on Mg (−, spin 1/2). Where a defect costs more at a greater charge, by these energies it never takes that charge with the Fermi level in the gap. Around the Zn vacancy (2−), its 4 nearest Se (at first 2.45 to 2.49 Å away) move about 0.05 Å inwards.", "HSE06 often falls short in a gap this wide. DD-RSH-CAM, a hybrid whose exact exchange follows the crystal's screening in r²SCAN, puts the band edges 3.6 eV apart, by our DFT code and without spin–orbit coupling. With its edges in place of HSE06's, the same defects would give a p-type limit of 0.47 eV and an n-type limit of 0.18 eV. In our tests on four oxides and nitrides, published n-type limits lay within about 0.2 eV of DD-RSH-CAM's, and three p-type ones between the two hybrids'.", "Se on Mg (4+), Se on Mg (3+), Se on Zn (4+) and Se on Zn (3+) are left out, since each doesn't hold that charge here, and takes electrons from the valence band or from distant atoms. Whether a defect holds a charge was tested only in PBEsol or r²SCAN, so a state that is left out might be held with the Fermi level between r²SCAN's band edge and HSE06's. The p-type limit lies beyond r²SCAN's own band edge, so such a state could pin the Fermi level sooner. A hole or an electron in a wide orbital that is made of a band's own states is taken to move with that band's edge from r²SCAN to HSE06. The formation energies above include that change, which is 0.21 eV for interstitial Mg (+, spin 1/2) and 0.33 eV for the Zn vacancy (−, spin 1/2).", "The remaining notes are on the crystal's structure and ground state.", "Another structure of this formula, one from Alexandria in space group Pna2_1, lies 9 meV per atom below the crystal."]}, "run_times": {"this_property": ["Our DFT code, r²SCAN single point, 2 runs (4 atoms): 5 s (450 k-points) and 6 s (144 k-points) on 4 vCPUs (AMD EPYC).", "Our DFT code, r²SCAN single point with band energies, 2 runs (4 atoms, 144 k-points): 4 s (bands at 4 k-points) and 6 s (bands at 82 k-points) on 4 vCPUs (AMD EPYC).", "Our DFT code, HSE06 single point (4 atoms, 144 k-points): 14 s on 16 vCPUs (AMD EPYC).", "Our DFT code, r²SCAN single point with band energies (4 atoms, 240 k-points, bands at 4 k-points): 7 s on 4 vCPUs (AMD EPYC).", "Our DFT code, r²SCAN DFPT Γ-point phonons, permittivity and Born charges with their ground state (4 atoms, 196 k-points, further k-points of its own for the field's response): 58 s on 4 vCPUs (AMD EPYC).", "pydefect, finite-size charge corrections, 113 runs: 1 to 3 s each on 4 vCPUs, summing to 4.3 min.", "Our DFT code, r²SCAN DFPT permittivity and Born charges with their ground state (4 atoms, 196 k-points, further k-points of its own for the field's response): 31 s on 4 vCPUs (AMD EPYC).", "Our DFT code, RPA@r²SCAN dielectric matrix at one q-point with its ground state (4 atoms, 9 k-points, 870 empty bands, 150 eV screening cutoff): 16 s on 4 vCPUs (AMD EPYC).", "Our DFT code, DD-RSH-CAM single point (4 atoms, 144 k-points): 17 s on 16 vCPUs (AMD EPYC).", "Its runs, timed or not, include those on the perfect crystal, and any on an element, but not those behind its hull of competing phases."]}}